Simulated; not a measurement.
{"defect": "Hf in place of Si", "place": "6.0 Å into the amorphous SiO₂ from interface 2, orthorhombic Hf₀.₅Zr₀.₅O₂(100) over amorphous SiO₂", "stack": "orthorhombic Hf₀.₅Zr₀.₅O₂(100) on amorphous SiO₂", "series": ["Hf on the Si site of amorphous SiO₂ in a stack of orthorhombic Hf₀.₅Zr₀.₅O₂(100) on amorphous SiO₂, by its depth at interface 2, orthorhombic Hf₀.₅Zr₀.₅O₂(100) over amorphous SiO₂"], "model": "The clean cell has 261 atoms and is 11.3 × 11.3 Å in the plane. It repeats 13 Å of orthorhombic Hf₀.₅Zr₀.₅O₂ and 13 Å of amorphous SiO₂, with no vacuum. The periodic stack has 13 Å of orthorhombic Hf₀.₅Zr₀.₅O₂(100), at its own lattice, and 13 Å of amorphous SiO₂, with two abrupt interfaces and no hydrogen. The crystal's longest axis is normal to the interfaces, so it is polarised along them, and not across them. The glass was melted and quenched between the crystal's faces, with springs to keep the crystal whole, on the learned potential NEP89, and then annealed on the learned potential PET-MAD, while a restraint kept the layers from polarising along the normal. This one was chosen from 8 that r²SCAN relaxed, by their energies, gaps, built-in fields and odd coordinations. It was made with Hf, of which Zr then replaced half, in an ordered pattern. r²SCAN aged it by keeping whichever of 252 local disturbances lowered it, and relaxed its atoms and its period. It is one model of many possible local structures.", "method": "Plane-wave PAW DFT in our DFT code, with waves that fade out about a cutoff of 510 eV and end at 561, the one k-point (¼, ¼, ¼) and 0.01 eV of Gaussian smearing. The meta-GGA r²SCAN and the screened hybrid HSE06 each relaxed all the atoms, at a fixed lattice. The learned potential PET-MAD, which knows no charge, relaxed 48 starts near this site and proposed 13 forms. Rough neutral single points, and then the relaxed states' orbitals, suggested which charges could be stable with the Fermi level between about -0.6 and 6.9 eV on HSE06's scale below. No charge past ±4 was tried, nor past ±2 in a cell that differs from the clean one only by an O atom or an added H. r²SCAN relaxed the likeliest forms, and some that were built by rule, with the charge +2, +1, 0 or −1. In each charge that it held, it also relaxed any new form among the lowest two that another learned potential found from those forms and 32 or more distortions. That search had two rounds, whose starts and forms are counted together, repeats included. The second had more and other distortions, and handed up to twice as many forms to r²SCAN. HSE06 relaxed the lowest of them and further starts, with the charge 0 or −1. Each charge's lowest state was then solved again, in every functional, with a free spin and a search for lower electronic states. A charge counts only if it stays at the defect. Its periodic images are removed by this study's own solution of Komsa and Pasquarello's model, with a Gaussian charge and a fitted dipole between layers of calculated permittivity, lined up at the far atoms. As a check, HSE06 relaxed each state again in a cell of twice the area, without that search. A layer's band edges are calculated apart, in the same functional on a k-mesh, and lined up by the potential at its inner atoms. They are the bulk material's, and lack a thin layer's confinement, though a monolayer's are those of the lone sheet. A crystal's have r²SCAN's shift from spin–orbit coupling, which nothing else has, and a glass's lie in the tails of its bands. No energy has vibrations or temperature.", "known_errors": "Against 10 measured levels of dangling bonds at Si and SiC under SiO₂, HSE06 was 0.58 eV off on average (28% of the gap). That failed our check, as it did no better between like cases than predicting no change. On Si its +1/0 levels were on average 0.31 eV too low (28%), and its 0/−1 levels 0.13 eV too high (12%). On SiC those of a C adatom over a second-layer C, which may not be the measured centre, were 2.01 eV too high (62%). Against 46 measured levels of main-group defects in bulk crystals, placed in the middle of such stacks' channels, HSE06 gave a value for 43, and was 0.13 eV off on average (7% of the gap). That missed our marks, but beat predicting no change between like cases. Against 24 measured levels of transition metals placed likewise, HSE06 was 0.18 eV off on average (13% of the gap). That passed our check. Against 9 measured levels in insulators, which are less surely assigned, HSE06 gave a value for 7, and was 0.54 eV off on average (8% of the insulator's calculated gap), mostly too low. That missed our marks, but beat predicting no change between like cases. Against 36 measured valence offsets at insulators, HSE06 was 0.73 eV off on average (36% of their size), mostly too low. That missed our marks, but beat predicting no change between like cases. HSE06's isotropic hyperfine couplings were a median of 22% from 9 measured ones. That missed our marks, but beat predicting no change between like cases. A 4×4 k-mesh moved r²SCAN's formation energies of seven defects by up to 0.03 eV (about 1%) in a stack on Si that is 12 Å wide, and a Si vacancy's by 0.18 eV (about 5%) in one of 11 Å. The search for forms had one round unless the method says two, and it can miss a lower one, above all in a glass. After one round, a harder search put some charge over 0.1 eV lower in r²SCAN in 18 of 70 random defects, by 0.55 eV on average (19% of those formation energies) and up to 1.3. After two, a third round did so in 8 of 50 others, by 0.47 eV on average (23% of those formation energies) and up to 1.0. A state with fewer than two unpaired electrons had our DFT code's light search for lower electronic states, and its standard one lowered none of 180 such states. In 139 defects, VASP's r²SCAN levels on the same structures differed by 0.02 eV on average (0.8% of the first layer's HSE06 gap).", "notes": ["None of the other charges that were tried gave HSE06 a deep level in that range. This cell can't show a shallow level.", "The defect may have further levels in its own layer's wider gap, since a charge whose orbital lies in the bands of orthorhombic Hf₀.₅Zr₀.₅O₂ can't be kept on it here."], "conventions": "Edges, levels and orbitals count from each functional's own valence edge of orthorhombic Hf₀.₅Zr₀.₅O₂, where that layer comes nearest to the defect. A formation energy has the Fermi level there, and exchanges atoms with hcp Hf and Si. A solid element has its r²SCAN structure, a dense k-mesh, and no spin unless it's Cr, Mn, Fe, Co or Ni. A hybrid's energy for a metal is a doubtful zero, as the program often warned there of an unstable state, and its search lowered Co and Ni by 0.1 to 0.3 eV an atom. Atoms keep their numbers in the clean stack. The near atoms' places count from the defect's centre, with z across the layers. Each is at its periodic image nearest that, so a bond may cross the cell's edge. An IAO charge is an atom's charge in our DFT code's intrinsic atomic orbitals.", "the_site_in_the_clean_stack_in_HSE06": {"atoms": [{"atom": "Si173", "bonds_angstrom": ["O 1.585", "O 1.594", "O 1.610", "O 1.610"], "bond_angles_degrees": [106.4, 107.7, 110.0, 110.1, 110.4, 112.0], "iao_charge": 1.87}]}, "band_edges_eV": {"HSE06": {"orthorhombic Hf₀.₅Zr₀.₅O₂": {"valence": 0.0, "conduction": 5.57}, "amorphous SiO₂": {"valence": -0.59, "conduction": 6.88}}, "HISS": {"orthorhombic Hf₀.₅Zr₀.₅O₂": {"valence": 0.0, "conduction": 6.44}, "amorphous SiO₂": {"valence": -0.63, "conduction": 7.91}}, "TASK": {"orthorhombic Hf₀.₅Zr₀.₅O₂": {"valence": 0.0, "conduction": 5.2}, "amorphous SiO₂": {"valence": -0.59, "conduction": 7.91}}, "r²SCAN": {"orthorhombic Hf₀.₅Zr₀.₅O₂": {"valence": 0.0, "conduction": 4.45}, "amorphous SiO₂": {"valence": -0.51, "conduction": 5.86}}, "G₀W₀ from HSE06, in the bulk crystal, on HSE06's scale, with no like correction to the defect's levels": {"known_error": "G₀W₀'s edges aren't shown to be better than the hybrids'. It has no vertex terms or vibrations, its gap of Si is 1.41 eV, or 26% over the 1.12 measured at room temperature, and a start from r²SCAN made seven crystals' gaps 6 to 15% narrower.", "orthorhombic Hf₀.₅Zr₀.₅O₂": {"valence": -0.77, "conduction": 5.62}}}, "lowest held charges as the Fermi level rises through the gap of orthorhombic Hf₀.₅Zr₀.₅O₂": {"HSE06": ["0"], "HISS": ["0"], "TASK": ["0"], "r²SCAN": ["0"]}, "charge_states": [{"charge": "0", "formation_energy_eV": {"HSE06": -0.28, "HISS": -0.17, "r²SCAN": -0.37}, "in_HSE06": {"net_spin_moment_mu_B": 0, "atoms": [{"atom": "Hf262", "bonds_angstrom": {"O228": 1.887, "O221": 1.91, "O148": 1.923, "O231": 1.939}, "bond_angles_degrees": [98.9, 107.5, 108.0, 109.3, 112.3, 120.0], "iao_charge": 1.65}], "new_bonds_angstrom": {"O148–Hf262": 1.92, "O221–Hf262": 1.91, "O228–Hf262": 1.89, "O231–Hf262": 1.94}, "largest_move_of_a_host_atom_angstrom": {"within 5 Å": 0.61, "beyond": 0.38}, "included_correction_for_periodic_images_eV": 0.0, "near_atoms_angstrom": {"Hf262": [0.0, 0.0, 0.0], "O228": [1.88, -0.01, 0.12], "O221": [-0.37, 1.34, 1.31], "O148": [-0.48, 0.72, -1.72], "O231": [-0.76, -1.77, 0.19], "Si182": [0.17, 2.01, -2.4], "Si164": [-1.42, -2.72, -0.93], "Si184": [-1.19, 1.64, 2.62], "O149": [1.12, 2.83, -1.37], "Si167": [3.37, -0.57, 0.06], "O218": [-0.59, -2.42, -2.34], "O219": [-3.54, 0.44, 0.27], "O253": [2.06, -1.78, -2.47], "O133": [-2.44, 0.61, 2.68], "O206": [-2.77, 2.57, -0.94], "O204": [3.33, -2.16, 0.17], "O246": [-3.05, -2.52, -0.77]}}, "change of HSE06's formation energy in a cell of twice the area, eV": -0.04, "higher_forms_without_the_electronic_search": {"r²SCAN": [{"eV_higher": 1.09, "net_spin_moment_mu_B": 0, "new_bonds_angstrom": {"O148–Hf262": 1.93, "Si164–O236": 1.85, "O218–Hf262": 2.08, "O221–Hf262": 2.06, "O228–Hf262": 1.94, "O231–Hf262": 2.07}, "broken_bonds_angstrom": {"Si164–O218": 3.45}}]}}], "to_add_to_HSE06's_formation_energies_eV": {"with Si from amorphous SiO₂ that is in equilibrium with the element O": -8.58}, "charges_tried_and_not_held": {"HSE06": {"−1": "an electron lay in the stack's own empty states, wholly or in part"}, "r²SCAN": {"+2": "a hole lay in the stack's own filled states, wholly or in part", "+1": "the charge or a change of bonds went elsewhere in the stack", "−1": "an electron lay in the stack's own empty states, wholly or in part"}}, "agreement_of_the_functionals": {"formation_energies_of_one_sign": "1 of 1"}, "run_times": ["r²SCAN relaxation in our DFT code, 9 runs (261 atoms): 148 to 2,757 s each on 16 vCPUs (AMD EPYC, Intel Xeon).", "search of the defect's forms with the learned potential PET-MAD, 2 runs (261 atoms): 334 to 517 s each on 16 vCPUs (AMD EPYC).", "r²SCAN single point with a search for lower states in our DFT code, 2 runs (261 atoms): 239 to 341 s each on 16 vCPUs (AMD EPYC).", "r²SCAN rough single points on the proposed forms in our DFT code, 3 runs (261 atoms): 105 to 159 s each on 16 vCPUs (AMD EPYC, Intel Xeon).", "relaxations with a learned potential, and not DFT, 2 runs (261 atoms): 9 to 14 s each on one shared H100.", "HSE06 relaxation in our DFT code, 2 runs (261 atoms): 552 to 734 s each on 16 vCPUs (AMD EPYC, Intel Xeon 6975P-C).", "HSE06 single point with a search for lower states in our DFT code (261 atoms): 51 s on one H200.", "HSE06 relaxation in our DFT code (261 atoms): 4,930 s on 32 vCPUs (Intel Xeon).", "HSE06 relaxation in our DFT code, 2 runs (261 to 522 atoms): 55 to 74 s each on one H100.", "HSE06 single point with a search for lower states in our DFT code (261 atoms): 55 s on one H100.", "HISS single point with a search for lower states in our DFT code, 2 runs (261 atoms): 76 s each on one H100.", "TASK single point with a search for lower states in our DFT code (261 atoms): 19 s on one H100.", "TASK single point with a search for lower states in our DFT code (261 atoms): 261 s on 16 vCPUs (AMD EPYC).", "r²SCAN relaxation in our DFT code (261 atoms): 14 s on one H100.", "HSE06 relaxation in our DFT code (522 atoms): 51 s on one H200."]}